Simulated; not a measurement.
{"formula": "V3Si", "space_group": "Pm-3n", "property": "dilute substitutional solute", "of": {"solute": "Mg"}, "method": {"name": "r²SCAN supercell, relaxed in a fixed cell and corrected for its strain", "program": "dft", "known_error": "In pure non-magnetic metals, plain r²SCAN missed 22 measured heats of solution by 0.13 eV on average and up to 0.5, 32 changes of volume by 0.6 Å³ and up to 3.8, with transition metals' the worst, and 18 bindings with a vacancy by 0.07 eV and up to 0.2, and all three heats at saturation were 0.3 to 0.7 eV too high; no compound was checked; no magnet was checked in this functional."}, "notes": ["One atom of Mg took the place of one of V or Si in a ferromagnetic supercell of 64 atoms that repeats every 9.4 Å, and the atoms were relaxed in the fixed cell. Each of two unlike sites was calculated."], "caution": "The crystal's structure or ground state is in some doubt; see the notes after the results.", "structure": {"cell": {"a": 4.677}, "sites": [["V", "6c", 0.25, 0, 0.5], ["Si", "2a", 0, 0, 0]], "relaxed_in": "r²SCAN", "starting_structure": "a measured one from the Crystallography Open Database"}, "values": {"replaces": "V", "heat_of_solution_from_its_element_eV": 1.42, "chemical_potential_of_the_replaced_atom_for_that_heat_from_its_element_eV": -0.28, "heat_of_solution_at_saturation_eV": 1.42, "change_of_volume_Å3_per_solute_atom": 4.6}, "ground_state": {"method": "r²SCAN", "program": "dft", "energy_above_hull_meV_per_atom": 0, "magnetic_order": "ferromagnetic", "kind_of_order_is_decided_in_this_method": false}, "notes_on_the_results": {"notes": ["Its heat of solution on V is 1.42 eV, counted from hcp Mg (space group P6_3/mmc). That is for the growth of the host that favours the solute most, with a chemical potential, counted from the element at 0 K, of −0.28 eV for V, in equilibrium with solid V₅Si₃ from the Materials Project. The heat would be 2.10 eV on Si, in the growth that favours each. So those differences needn't be site preferences. The Mg prefers the site of V to that of Si by 1.37 eV where the host is grown poorest in V, and the site of V to that of Si by 0.45 eV where it is poorest in Si. None of the compounds of Mg that were calculated would form first in that growth, so the heat at saturation is the same. The higher the heat at saturation, the less dissolves.", "With the Mg on V, relaxing moves the nearest atoms: 2 V by 0.17 Å outwards; 4 Si by 0.06 Å outwards. The Mg stays on the site, and as nearest neighbours has 10 V at 2.51 to 2.90 Å and 4 Si at 2.68 Å. By the cell's stress and the host's bulk modulus, each atom of Mg would swell the crystal by 4.6 Å³, or 36% of a mean atom's volume. For the fixed cell's strain, 0.01 eV has been taken off its energy there. The Mg has next to no moment. It changes the crystal's net moment by −8.83 μB. The supercell loses most of its net moment, so a lone defect's effect on the moment may be very different.", "On Si the Mg would change the volume by +6.8 Å³, and has 12 V at 2.71 Å.", "No site between the atoms was calculated. Each cell was relaxed again after the Mg had been pushed 0.3 Å off its place, so that no symmetry could hold it. That gained no more than 0.02 eV. A lower form may still have been missed. Zero-point motion and the entropy of vibrations are left out.", "The remaining notes are on the crystal's structure and ground state.", "The magnetic order is undecided, since the lowest states are too close to rank with confidence. DFT often gives a metal weak moments that the real one lacks, so this one's may not be real."]}, "run_times": {"this_property": ["Choice of a supercell: 6 s on 16 vCPUs (AMD EPYC).", "r²SCAN single point (8 atoms, 2,048 k-points, spin-polarised): 15 s on 4 vCPUs (AMD EPYC).", "r²SCAN single point, 2 runs (8 atoms, 2,048 k-points, spin-polarised): 19 to 21 s each on 4 vCPUs (AMD EPYC).", "r²SCAN single point, 2 runs (64 atoms, 256 k-points): 89 s (spin-polarised) and 1.8 min on 16 vCPUs (AMD EPYC).", "r²SCAN relaxation in a fixed cell, 7 runs (64 atoms, 3×3×3 k-mesh): from 30 s (spin-polarised, 4 steps) to 4.5 min (spin-polarised, 5 steps) on 16 vCPUs (AMD EPYC), summing to 14 min.", "Together these used 4.7 vCPU-hours.", "Its runs, timed or not, include those on the perfect crystal, but not any shared ones behind its elements' energies and its competing phases."]}}